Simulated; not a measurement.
{"formula": "MnCuZnGa", "space_group": "Pmmm", "property": "electric field gradients and quadrupole couplings", "method": {"name": "r²SCAN", "program": "dft", "known_error": "In our tests on 74 crystals, none a known magnet or with a U, 83 quadrupole couplings lay typically 10% from the measured ones, but small ones can be far off, and in four salts with nearly degenerate d orbitals Fe's Mössbauer splittings were mostly 1.6 to 3 times too large."}, "notes": ["The gradients are for atoms at rest. Vzz is the tensor's principal value of largest size. A coupling is the size of eQVzz/h, for the isotope's tabulated quadrupole moment Q (Stone, IAEA, INDC(NDS)-0833, 2021).", "The gradients are those of the magnetic state, whose order, uneven filling of the orbitals or slight distortion can give a site a gradient or an asymmetry that the structure's symmetry forbids. Where it makes a site's atoms differ, the largest is given. An NQR line leaves out the hyperfine field of that order, which would split it.", "The remaining notes are on the crystal's structure and ground state.", "r²SCAN can give a metal moments that are too large, or that the real one lacks, and can choose the wrong order."], "caution": "Some of these results are doubtful; see the notes after them.", "structure": {"cell": {"a": 3.697, "b": 3.756, "c": 3.865}, "sites": [["Mn", "1a", 0, 0, 0], ["Cu", "1g", 0, 0.5, 0.5], ["Zn", "1d", 0.5, 0, 0.5], ["Ga", "1f", 0.5, 0.5, 0]], "relaxed_in": "r²SCAN", "starting_structure": "a calculated one from the Alexandria database"}, "values": {"sites": {"Mn": {"Vzz_1e21_V_per_m2": -0.54, "asymmetry": 0.42, "isotope": "55Mn", "quadrupole_coupling_size_MHz": 4.28, "highest_NQR_line_MHz": 1.24}, "Cu": {"Vzz_1e21_V_per_m2": 1.57, "asymmetry": 0.63, "Vzz_axis": "along a", "isotope": "63Cu", "quadrupole_coupling_size_MHz": 8.35, "highest_NQR_line_MHz": 4.44}, "Zn": {"Vzz_1e21_V_per_m2": -2.52, "asymmetry": 0.89, "isotope": "67Zn", "quadrupole_coupling_size_MHz": 7.43, "highest_NQR_line_MHz": 2.0}, "Ga": {"Vzz_1e21_V_per_m2": 5.5, "asymmetry": 0.14, "isotope": "69Ga", "quadrupole_coupling_size_MHz": 22.7, "highest_NQR_line_MHz": 11.4}}}, "ground_state": {"method": "r²SCAN", "program": "dft", "energy_above_hull_meV_per_atom": 32, "magnetic_order": "antiferromagnetic"}, "notes_on_the_results": {"notes": ["By Löwdin's projections, Cu's d orbitals hold 9.74 electrons, and dxy + dx²−y² − (dxz + dyz)/2 − dz² is −0.02, with z along the axis of Vzz. These counts move charge from anions to cations, so they compare only between sites with like neighbours, and to about 0.03 electron. A positive imbalance makes Vzz more positive, but uneven p orbitals, which aren't counted, often outweigh it.", "At Mn, Zn and Ga, a coarser mesh of k-points may change the gradient by up to a quarter, or by 0.04 × 10²¹ V/m² where it is small.", "Where the asymmetry is near 1, Vzz's sign and axis say little."]}, "run_times": {"this_property": ["r²SCAN single point with electric field gradients, 2 runs (8 atoms, spin-polarised): 31 s (1,728 k-points) and 43 s (3,584 k-points) on 16 vCPUs (AMD EPYC).", "r²SCAN single point (8 atoms, 800 k-points, spin-polarised): 22 s on 16 vCPUs (AMD EPYC).", "Together these used 26 vCPU-minutes."]}}